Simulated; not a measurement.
{"formula": "CaNiAl4", "space_group": "Cmcm", "property": "optical response and colour of a metal", "method": {"name": "r²SCAN", "program": "dft", "known_error": "In our tests on 21 metals, its reflectance near 633 nm missed the measured one by 4 percentage points in the median, but by 19 to 28 in copper, TiN and AuAl₂, and in an earlier test by 38 in VN."}, "notes": ["The spectrum is that of independent particles, without local fields or spin–orbit coupling. The free electrons' damping isn't calculated, but taken as 0.1 eV. The transitions between bands are smeared by 0.1 eV, and their lifetimes, which would smooth peaks and dips, are left out.", "A reflectance is a flat surface's at normal incidence, and the colour is that of its mirror reflection in daylight. They and ε are means over polarisations. The film is free-standing and has that mean ε, and the sunlight is AM1.5G. The sphere is far smaller than the wavelength, and a value for a range is a mean over photon energy. The dip is the lowest clear local minimum from 390 to 750 nm, and its place is only rough.", "The lowest plasmon is taken as the first energy at which ε₁ rises through zero with an ε₂ under 2, or under 5 if that zero is sharp. The strongest peak of energy loss can lie far higher. Over 8 eV ε₁ often grazes zero, so the plasmon can be many eV wide, and another zero could have counted. Its energy hasn't been tested against measurement."], "structure": {"cell": {"a": 4.058, "b": 15.555, "c": 6.628}, "sites": [["Ca", "4c", 0, 0.3793, 0.25], ["Ni", "4c", 0, 0.7256, 0.25], ["Al", "4a", 0, 0, 0], ["Al", "4c", 0, 0.5775, 0.25], ["Al", "8f", 0, 0.1902, 0.054]], "relaxed_in": "r²SCAN", "starting_structure": "a calculated one from the Open Quantum Materials Database"}, "values": {"unscreened_plasma_energy_of_free_electrons_eV": 5.24, "least_unscreened_plasma_energy_over_polarisations_eV": 3.94, "polarisation_of_plasmon_and_onset": "along a", "lowest_plasmon_eV": 14.86, "interband_onset_eV": null, "reflectance_percent": {"450 nm": 59, "550 nm": 58, "633 nm": 61, "650 nm": 61}, "permittivity_at_633_nm": {"ε1": -5.7, "ε2": 23}, "dip_in_reflectance": {"wavelength_nm": 540, "reflectance_percent": 57}, "interband_ε2": {"0.5 eV": 54, "0.75 eV": 47, "1 eV": 36, "1.25 eV": 34, "1.5 eV": 25, "2 eV": 22, "3 eV": 16, "5 eV": 5.6}, "plasmonic_quality_−ε1/ε2_at_633_nm": 0.24, "colour_CIELAB": {"L*": 81, "a*": 2, "b*": 0, "C*": 2}, "sunlight_absorbed_by_an_opaque_piece_percent": 35, "daylight_through_a_10_nm_film_percent": 21, "width_of_hyperbolic_range_eV": 0.0, "absorption_of_a_small_sphere_in_water_um2_per_um3": {"400 to 700 nm": 14, "700 to 1350 nm": 4.6}, "mean_interband_ε2_from_800_to_2500_nm": 39}, "ground_state": {"method": "r²SCAN", "program": "dft", "energy_above_hull_meV_per_atom": 25, "magnetic_order": "none"}, "notes_on_the_results": {"notes": ["The free electrons' plasma energy is 5.24 eV (6.3 along a, 3.9 along b and 5.2 along c). The plasmon is given for light polarised along a, where the crystal conducts best. With the transitions between bands, the lowest plasmon lies at 14.86 eV, where that polarisation's ε₁ rises through zero and ε₂, with the free electrons' part, is 0.27.", "For light polarised along a, the ε₂ of the transitions between bands is already over 1 at 0.3 eV, the lowest energy that is looked at, so no onset is given. A clear window, in which it stays under 1 just above the plasmon, is looked for only where the plasmon lies under 5 eV.", "At 633 nm, by axis, ε is −6.2 + 18i along a, 0.53 + 25i along b and −11 + 27i along c. Depending on the polarisation, it reflects 60% along a, 57% along b and 67% along c, a contrast of 10 points.", "The absorption of a small sphere of it in water has no strong, clear peak between 0.5 and 5 eV, but rises to 89 μm² per μm³ by 5 eV. The sphere's plasmon needs ε₁ near −3.5 and a small ε₂.", "From 1.74 eV to 2.00 eV, ε₁ is negative for one polarisation and positive for another. But to count as hyperbolic it has to be larger in size than ε₂ in both, and no such range is 0.05 eV wide. Within that stretch it comes nearest at 1.84 eV, where ε is −6.5 + 18i along a, 1.3 + 24i along b and −6.8 + 29i along c.", "The remaining notes are on the crystal's structure and ground state.", "Another structure of this formula, one from Alexandria in space group Pmma, lies 21 meV per atom below the crystal."]}, "run_times": {"this_property": ["r²SCAN single point with independent-particle optics (12 atoms, 360 k-points, 180-point k-mesh for the optics, 124 bands, k·p interpolation between the k-points): 2.4 min on 4 vCPUs (Intel Xeon)."]}}